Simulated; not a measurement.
{"formula": "LiGdF4", "space_group": "I4_1/a", "property": "relaxed structure and ground state", "method": {"name": "r²SCAN+rVV10", "program": "dft", "in_general": "The crystal is relaxed with density functional theory in a plane-wave PAW code, using r²SCAN+rVV10, with spin. That is r²SCAN, a meta-GGA functional, with the nonlocal rVV10 term for dispersion forces. DFT starts from a learned potential's guess (PET-MAD or PET-OMat) where that lies near the starting structure, and from the starting structure too where the guess goes far. A few collinear magnetic orders are tried wherever a moment survives, and the relaxation keeps the starting symmetry unless such an order lowers it. All this is at 0 K, for perfectly ordered crystals, without zero-point energy, spin–orbit coupling or a Hubbard U."}, "structure": {"origin_choice": 2, "cell": {"a": 5.178, "c": 10.931}, "sites": [["Li", "4a", 0, 0.25, 0.125], ["Gd", "4b", 0, 0.25, 0.625], ["F", "16f", 0.1598, 0.027, 0.7943]], "relaxed_in": "r²SCAN+rVV10", "starting_structure": "a calculated one, made by putting other elements into a structure from the Materials Project or the Crystallography Open Database and relaxing it with the learned potential PET-OMat", "before_relaxation": {"space_group": "I4_1/a", "origin_choice": 2, "cell": {"a": 5.285, "c": 11.048}, "sites": [["Li", "4a", 0, 0.25, 0.125], ["Gd", "4b", 0, 0.25, 0.625], ["F", "16f", 0.1624, 0.0298, 0.7948]]}}, "values": {"volume_Å3_per_atom": 12.21, "density_g_per_cm3": 5.44, "formation_energy_eV_per_atom": -4.03, "cohesive_energy_eV_per_atom": 5.61, "band_gap_eV": 6.6, "least_direct_gap_eV": 6.6, "magnetic_order": "antiferromagnetic", "net_spin_moment_μB_per_formula_unit": 0.0, "largest_atomic_spin_moment_μB": 6.87}, "notes_on_the_results": {"notes": ["Relaxed LiGdF₄: space group I4_1/a, 12 atoms in the primitive cell, 12.21 Å³ per atom, 5.44 g/cm³", "Neighbours: Li has 4 F at 1.88 Å [LiF₄ tetrahedron, angles 103 to 124°]. Gd has 8 F (4 at 2.28 and 4 at 2.33 Å) [GdF₈ triangular dodecahedron]. F has 1 Li at 1.88 Å and 2 Gd at 2.28 and 2.33 Å. The shortest Li–Gd distance is 3.66 Å, Li–Li 3.76 Å and Gd–Gd 3.76 Å.", "Formation energy: −4.030 eV per atom, from bcc Li (space group Im-3m), ferromagnetic hcp Gd (space group P6_3/mmc) and F₂ molecules.", "Magnetism: antiferromagnetic, with no net moment. Spins are opposed in all of the Gd–Gd pairs at 3.76 Å and in none at 5.18 Å. The spins form alternating (001) layers, 2.7 Å apart. The moments within atomic spheres, whose radii are about 0.4 of each atom's shortest bond and so grow with it, are Gd ±6.87 μB.", "This is the lowest state found from six collinear starts. On the structure relaxed from parallel spins, rougher runs with fewer k-points give the states these energies in meV per Gd, by the share of Gd–Gd pairs that are opposed: this order (all at 3.76 Å and none at 5.18 Å), −0.5; 3/4 at 3.76 Å and half at 5.18 Å, −0.4; half at 3.76 Å and none at 5.18 Å, −0.3; half at 3.76 Å and all at 5.18 Å, −0.3; parallel, 0. With the full k-points, and relaxed only where that promised a gain, this state lies 0.5 meV per Gd below parallel spins. This order promised next to none, so its structure is the one to which the parallel start relaxed. The list leaves out further states, from −0.1 up.", "Band gap (r²SCAN+rVV10): 6.60 eV, direct, at a point near k = (0.23, 0.3, 1). The conduction bands are as low at the zone-boundary point k = (0.5, 0.5, 0), to within 0.01 eV. Here k is in the reciprocal axes of the conventional cell."]}, "run_times": {"this_calculation": ["r²SCAN+rVV10 single point, 3 runs (12 atoms, spin-polarised): from 11 s (75 k-points) to 15 s (4×4×4 k-mesh, light settings) on 4 vCPUs (Intel Xeon), summing to 39 s.", "r²SCAN+rVV10 single point, 6 runs (spin-polarised): from 5 s to 9 s (both of those: 24 atoms, 32 k-points, light settings) on 16 vCPUs (AMD EPYC), summing to 45 s.", "r²SCAN+rVV10 relaxation (12 atoms, 75 k-points, spin-polarised, 6 steps): 9 s on 16 vCPUs (AMD EPYC).", "r²SCAN+rVV10 single point with band energies, 2 runs (12 atoms, 245 k-points, spin-polarised): 9 s (bands at 42 k-points) and 16 s (bands at 82 k-points) on 16 vCPUs.", "Together these used 24 vCPU-minutes."]}}